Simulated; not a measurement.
{"formula": "MgAu8Al2", "space_group": "C2/m", "property": "band gap", "method": {"name": "HSE06, without phonons or spin–orbit coupling", "program": "dft", "known_error": "In our tests HSE06 closed several narrow gaps, of up to 0.3 eV, and an optical one of 0.75 eV. A zero can also be false where the real crystal has a lower symmetry."}, "values": {"band_gap_eV": 0.0, "band_gap_with_spin_orbit_eV": null}, "structure": {"cell": {"a": 14.621, "b": 4.074, "c": 6.629, "beta": 109.49}, "sites": [["Mg", "2a", 0, 0, 0], ["Au", "4i", 0.1076, 0, 0.4633], ["Au", "4i", 0.1758, 0, 0.9265], ["Au", "4i", 0.3461, 0, 0.7792], ["Au", "4i", 0.4612, 0, 0.2679], ["Al", "4i", 0.2855, 0, 0.3371]], "relaxed_in": "r²SCAN", "starting_structure": "a calculated one from the Alexandria database"}, "ground_state": {"method": "r²SCAN", "program": "dft", "energy_above_hull_meV_per_atom": 15, "band_gap_eV": 0.0, "band_gap_with_spin_orbit_eV": 0.0, "magnetic_order": "none"}, "notes_on_the_results": {"notes": ["HSE06 with spin–orbit coupling wasn't run, since so plain a metal would have no gap with it either."]}, "run_times": {"this_property": ["HSE06 single point with band energies (11 atoms, 80 k-points, bands at 11 k-points): 35 s on 16 vCPUs (AMD EPYC)."]}}